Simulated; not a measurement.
{"material": "amorphous Sb₁₅Te₅₆S₂₀Se₉", "nominal_atomic_percent": {"S": 20.0, "Sb": 15.0, "Se": 9.0, "Te": 56.0}, "how_its_cells_were_made": "A learned potential (a NEP) cooled 6 melts of about 100 atoms (starting temperature 1200 K) at 0.7 K/ps, under 0.3 GPa, and another, PET-MAD, annealed them. VASP, in r²SCAN+rVV10 without spin, then relaxed each glass's atoms and volume at 0 K. The melts were cooled under a load, which was chosen to bring six trial glasses near their measured densities. So fast a quench leaves more disorder than a real glass has, and the composition may really crystallise or unmix.", "cell": "Number 3 of 6. One cell's values scatter about the glass's.", "atoms_in_the_cell": {"S": 20, "Sb": 14, "Se": 9, "Te": 55}, "structure": {"method": "A learned potential's quench, last relaxed in r²SCAN+rVV10 by our DFT code.", "cubic_cell_side_angstrom": 14.849, "positions_angstrom": {"S": [[13.97, 13.01, 0.39], [3.67, 5.09, 14.0], [8.87, 8.63, 7.12], [1.26, 5.91, 8.44], [2.73, 7.52, 11.6], [14.04, 6.73, 11.16], [0.79, 14.09, 5.95], [0.79, 2.75, 5.32], [12.46, 1.06, 6.04], [0.43, 1.85, 8.63], [11.53, 11.53, 11.07], [13.25, 8.57, 8.53], [0.36, 10.07, 11.9], [5.79, 7.89, 5.21], [8.05, 10.69, 4.47], [9.22, 7.3, 3.7], [14.53, 11.27, 3.7], [1.61, 14.24, 2.4], [1.57, 3.99, 11.44], [12.99, 7.39, 14.63]], "Sb": [[14.19, 0.41, 4.35], [6.78, 9.81, 6.44], [2.82, 9.9, 12.52], [2.01, 1.21, 6.86], [0.75, 8.03, 9.64], [1.42, 5.87, 13.05], [0.93, 11.95, 1.66], [14.58, 4.62, 9.94], [6.91, 8.05, 3.05], [2.97, 6.78, 2.02], [13.73, 2.98, 6.97], [10.04, 9.33, 5.03], [0.44, 0.27, 0.4], [14.56, 12.44, 11.95]], "Se": [[2.18, 8.68, 3.62], [1.85, 8.38, 0.19], [4.03, 4.54, 5.51], [2.15, 13.12, 12.92], [8.38, 12.55, 12.02], [6.3, 5.55, 2.43], [13.36, 1.73, 1.43], [8.61, 5.21, 8.52], [14.83, 13.06, 9.44]], "Te": [[9.54, 8.48, 13.14], [10.9, 10.48, 1.88], [12.02, 6.51, 7.28], [7.98, 14.76, 4.87], [2.77, 2.95, 2.33], [13.82, 9.76, 6.52], [5.54, 14.02, 7.25], [7.4, 5.74, 14.4], [11.4, 4.13, 11.25], [9.26, 2.01, 14.57], [8.08, 5.2, 11.64], [4.55, 12.23, 5.29], [8.38, 9.91, 0.43], [1.62, 7.26, 5.66], [9.16, 12.85, 1.57], [5.66, 0.41, 2.49], [13.01, 2.93, 13.97], [11.1, 2.29, 9.16], [12.64, 12.82, 3.89], [10.13, 0.19, 3.12], [4.43, 10.51, 10.14], [3.24, 8.72, 7.48], [12.86, 6.67, 3.67], [9.76, 13.74, 13.77], [7.17, 1.48, 11.46], [3.06, 2.8, 14.43], [4.37, 3.44, 9.29], [5.72, 6.42, 10.91], [2.83, 0.15, 11.34], [11.7, 11.75, 6.93], [14.38, 8.92, 1.07], [11.18, 7.45, 1.56], [6.54, 1.96, 0.3], [10.47, 6.41, 9.64], [6.7, 2.0, 8.76], [4.74, 10.94, 1.71], [12.2, 4.04, 4.18], [7.78, 12.56, 8.31], [13.86, 1.15, 12.04], [5.38, 13.34, 0.44], [5.58, 9.75, 14.14], [9.73, 4.67, 0.5], [6.11, 13.83, 11.78], [2.5, 13.3, 9.08], [11.47, 0.21, 10.99], [2.28, 11.19, 6.52], [10.35, 10.55, 9.1], [11.94, 9.62, 12.54], [5.04, 5.56, 7.65], [9.6, 14.33, 7.18], [10.29, 4.33, 6.42], [7.79, 4.51, 4.33], [0.86, 4.93, 2.3], [6.66, 9.1, 11.04], [5.87, 2.72, 5.19]]}}, "density": {"method": "The volume that VASP's r²SCAN+rVV10 gave after the learned potential's quench.", "known_error": "It was about 4% under the measured density in 32 chalcogenide glasses and films.", "g_per_cm3": 5.11}, "thermal_conductivity": {"method": "Calculated by the harmonic theory of Allen and Feldman, in r²SCAN+rVV10 without spin, by our plane-wave PAW DFT code. That relaxed the cell's atoms again at its volume, to 0.003 eV/Å, and found its force constants by perturbation theory, at 300 eV and Γ. They were interpolated to 4×4×4 wavevectors, with the long-ranged forces of the Born charges. A mode's diffusivity sums its couplings to the others by the heat flux, and we gave that sum's delta function a Gaussian's standard deviation of 0.31 meV, which is four spacings of the lower half of the modes. The modes have Bose–Einstein statistics, and the structure is frozen at every temperature. Anharmonicity, the long free paths of sound waves, any electrons' heat and a film's interfaces are left out.", "known_error": "It usually reads low, and it failed its check on changes. For about 35 chalcogenide glasses and films at room temperature, it gave a median of about 0.75 of the measured value, and 0.6 to 1.15 for eight in ten. Most bulk selenides read about 0.7, as did Ge₂Sb₂Te₅, the best-measured film, while one laboratory's films and two Te-rich glasses mostly read high. It followed the changes among bulk Ge–Ga–Se glasses, but among like tellurides it did worse than assuming none. Other temperatures are unchecked, and many such glasses soften or crystallise below 600 K.", "cautions": ["Some of these results are doubtful; see the notes after them."], "at_300_k_w_per_m_k": 0.135, "along_x_y_and_z_at_300_k_w_per_m_k": [0.129, 0.122, 0.152], "by_temperature_w_per_m_k": {"100 K": 0.127, "150 K": 0.131, "200 K": 0.133, "250 K": 0.134, "300 K": 0.135, "400 K": 0.135, "500 K": 0.135, "600 K": 0.135}, "notes_on_the_results": {"cautions": ["In this cell, some interpolated modes away from Γ are imaginary, and are left out."]}}, "dielectric_response": {"method": "Perturbation theory in r²SCAN+rVV10 by our DFT code, on one shifted k-point, with the ions' part from the harmonic modes at Γ. One soft mode can dominate that part in a cell.", "known_error": "These weren't checked against measurements, and defect levels in a quenched cell's gap can inflate them. In 99 chalcogenide cells the electronic constant was a median 6% above that of a method in VASP, and the static one 9%. In this cell, the program warned that the k-points may be too few for this response.", "electronic_dielectric_constant": 14.7, "static_dielectric_constant": 32.2, "mean_born_charges_e": {"S": -2.32, "Sb": 3.44, "Se": -1.5, "Te": 0.22}}, "run_times": ["r²SCAN+rVV10 relaxation, perturbation theory with a field and Allen–Feldman sums in our DFT code (98 atoms): 1,278 s on 16 vCPUs (AMD EPYC)."]}